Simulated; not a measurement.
{"material": "rutile TiO₂ with 1 La for Ti and 1 P for Ti in 16 formula units, in the lowest arrangement found, stress-free", "wanted": "its energy against competing phases", "series": ["rutile TiO₂ with 1 M for Ti and 1 P for Ti in 16 formula units, in the lowest arrangement found, stress-free: M changes", "rutile TiO₂ with 1 La for Ti in 16 formula units, made neutral, in the lowest arrangement found, stress-free: what makes it neutral changes", "rutile TiO₂ with 1 La for Ti and 1 M for Ti in 16 formula units, in the lowest arrangement found, stress-free: M changes", "rutile TiO₂ with n times 1 La for Ti and 1 P for Ti, in the lowest arrangement found, stress-free: the share changes"], "method": "Plane-wave PAW DFT in VASP 6.6.1 (a patched build, r10), at 0 K and without spin, in a neutral periodic cell, Ti₁₄LaPO₃₂. It has a cutoff of 600 eV, mostly the GW potentials, a correction for Pulay stress, and 8 k-points, moved a quarter of a step off Γ. The learned potential PET-MAD relaxed all 6 distinct arrangements of the added and missing atoms. It then searched for distortions from 190 shaken starts, and PBEsol relaxed its lowest 4 minima and went on from the lowest. The arrangements had two searches, of which the second and longer favoured symmetric ones, and replaced the first only if PBEsol put it 3 meV per formula unit lower. Each functional relaxed the atoms and the lattice itself, and went on downhill wherever a vibration at Γ was unstable, alone or with a strain, whose stiffness was taken from the learned potential. So only distortions with this cell's period were tried. Each other phase has its own search and relaxations, in a cell and on a k-mesh of its own. The α-PbO₂-type cell had no test of its vibrations in DFT. HSE06's energies are for the r²SCAN+rVV10 structures, as PBEsol's on a fine k-mesh plus the hybrid's change from it on a coarse one.", "definitions": "A formula unit is that of the undoped host, TiO₂, with its share of any added or missing atoms. Energies have no zero-point or thermal part, and no surfaces. A cell's framework is the bonds of the cations on Ti's sites, up to 1.3 times each one's mean length. The cell counts as its phase while it keeps most of the ideal framework's bonds, gains few others, and keeps roughly its shape, so it may be tilted, distorted, or rebuilt around a dopant. Coordinations are Hoppe's effective ones.", "known_errors": ["Against measurements, where the first method is judged by marks that were set beforehand.", "The enthalpy from undoped rutile to anatase, brookite and α-PbO₂-type TiO₂, in r²SCAN+rVV10, PBEsol, the LDA and HSE06: 3 changes are off by 169%, 287%, 240% and 305% of their mean size (mark 50%); the sign is right in 0, 0, 0 and 0 of 3 (mark 100%). That misses.", "Every method here puts undoped anatase, brookite and α-PbO₂-type TiO₂ below rutile, though all three are measured to lie above it.", "In four cases, finer k-meshes moved these energies by up to 1.5 meV per formula unit (6% of that difference), and HSE06's by up to 4 meV (1% of that one).", "A doped cell is one arrangement, and not an average over them. So the arrangement, and the cell's shape, can decide the sign of a change, and of a trend with the share.", "The learned potential slightly favours polar forms. Of the first 135 cells that were searched again from another seed, two ended lower, by 1 and 4 meV per formula unit. "], "doubts": ["Some of these results are doubtful; see the notes after them."], "the anatase phase's energy over the rutile one's, in meV per formula unit": {"r²SCAN+rVV10": -6.2, "PBEsol": -59.7, "LDA": -36.2, "HSE06": -90.5, "methods_agree_on_the_sign": "yes"}, "the α-PbO₂-type phase's energy over the rutile one's, in meV per formula unit": {"r²SCAN+rVV10": -65.5, "PBEsol": -49.9, "LDA": -68.9, "HSE06": -40.4, "methods_agree_on_the_sign": "yes"}, "changes": {"from": "rutile TiO₂, stress-free", "the anatase phase's energy over the rutile one's, in meV per formula unit": {"r²SCAN+rVV10": -1.9, "PBEsol": 3.1, "LDA": -1.6, "HSE06": 0.8, "methods_agree_on_the_sign": "no"}, "the α-PbO₂-type phase's energy over the rutile one's, in meV per formula unit": {"r²SCAN+rVV10": -38.9, "PBEsol": -27.5, "LDA": -40.4, "HSE06": -34.2, "methods_agree_on_the_sign": "yes"}}, "each_phase_in_r²SCAN+rVV10": {"rutile": {"space_group": "P1", "a_b_c_A": [4.686, 4.62, 3.008], "volume_per_formula_unit_A3": 32.55, "mean_bond_A_and_coordination": {"Ti": [1.933, 5.3], "P": [1.542, 4.0], "La": [2.342, 6.0]}, "framework's_bonds": {"ideal": 96, "lost": 3, "new": 1}, "largest_shift_from_an_ideal_site_A": 0.82, "HSE06_gap_eV": 3.72}, "anatase": {"space_group": "P1", "a_b_c_A": [3.738, 3.868, 9.8], "volume_per_formula_unit_A3": 35.43, "mean_bond_A_and_coordination": {"Ti": [1.936, 5.6], "La": [2.309, 5.4], "P": [1.549, 4.0]}, "framework's_bonds": {"ideal": 96, "lost": 2, "new": 0}, "largest_shift_from_an_ideal_site_A": 0.75, "HSE06_gap_eV": 3.6}, "α-PbO₂-type": {"space_group": "P1", "a_b_c_A": [4.579, 5.587, 4.925], "volume_per_formula_unit_A3": 31.5, "mean_bond_A_and_coordination": {"La": [2.379, 6.6], "Ti": [1.932, 5.2], "P": [1.552, 4.0]}, "framework's_bonds": {"ideal": 96, "lost": 2, "new": 2}, "largest_shift_from_an_ideal_site_A": 0.9, "HSE06_gap_eV": 4.21}}, "notes_on_the_results": {"doubts": ["The rutile cell is partly rebuilt, since its framework has 1 bond that the ideal phase lacks.", "The α-PbO₂-type cell is partly rebuilt, since its framework has 2 bonds that the ideal phase lacks."]}, "run_times": ["a search with the learned potential PET-MAD, 3 runs (48 atoms): 275 to 463 s each on 16 vCPUs (AMD EPYC, Intel Xeon).", "a search with the learned potential PET-MAD, 3 runs (48 atoms): 353 to 601 s each on 32 vCPUs (AMD EPYC).", "PBEsol relaxation in VASP, 19 runs (48 atoms): 92 to 1,263 s each on 32 vCPUs (AMD EPYC, Intel Xeon).", "PBEsol forces on displaced atoms in VASP, 35 runs (48 atoms): 1,141 to 3,681 s each on 32 vCPUs (AMD EPYC, Intel Xeon).", "r²SCAN+rVV10 relaxation in VASP, 6 runs (48 atoms): 640 to 2,194 s each on 32 vCPUs (AMD EPYC, Intel Xeon).", "PBEsol permittivity and Born charges by perturbation theory in VASP, 3 runs (48 atoms): 2,832 to 7,272 s each on 32 vCPUs (AMD EPYC).", "r²SCAN+rVV10 forces on displaced atoms in VASP, 19 runs (48 atoms): 678 to 2,401 s each on 32 vCPUs (AMD EPYC, Intel Xeon).", "r²SCAN+rVV10 relaxation under constant forces in VASP, 4 runs (48 atoms): 1,258 to 2,131 s each on 32 vCPUs (AMD EPYC).", "r²SCAN+rVV10 levels on a fine mesh in VASP (48 atoms): 1,614 s on 32 vCPUs (AMD EPYC).", "PBEsol relaxation under constant forces in VASP, 2 runs (48 atoms): 551 to 1,225 s each on 32 vCPUs (AMD EPYC, Intel Xeon).", "PBEsol levels on a fine mesh in VASP, 4 runs (48 atoms): 703 to 1,219 s each on 32 vCPUs (AMD EPYC).", "LDA relaxation in VASP, 3 runs (48 atoms): 280 to 1,165 s each on 32 vCPUs (AMD EPYC).", "LDA forces on displaced atoms in VASP, 14 runs (48 atoms): 136 to 2,143 s each on 32 vCPUs (AMD EPYC, Intel Xeon).", "LDA permittivity and Born charges by perturbation theory in VASP (48 atoms): 3,842 s on 32 vCPUs (Intel Xeon).", "LDA relaxation under constant forces in VASP, 2 runs (48 atoms): 874 to 1,092 s each on 32 vCPUs (AMD EPYC).", "LDA levels on a fine mesh in VASP (48 atoms): 782 s on 32 vCPUs (AMD EPYC).", "HSE06 single point in VASP, 3 runs (48 atoms): 1,665 to 2,101 s each on 32 vCPUs (AMD EPYC, Intel Xeon).", "dielectric-dependent hybrid single point in VASP (48 atoms): 1,415 s on 32 vCPUs (AMD EPYC)."]}